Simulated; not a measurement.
{"formula": "CdZnS2", "space_group": "P-4m2", "property": "point defect", "of": {"defect": "S vacancy"}, "method": {"name": "DD-RSH-CAM supercell at one k-point, with the atoms held where r²SCAN left them after a search in PBEsol, and corrected for its size", "program": "VASP 6.6.1, with our DFT code for the band gap and the permittivities, and pydefect 0.10.1 for the correction", "known_error": "Seven anion vacancies' levels were 0.2 eV from measured ones on average."}, "notes": ["Charges from +2 to 0 were calculated, in a supercell of 48 atoms whose images lie 10.5 Å apart. There, at one k-point, VASP relaxed seven defect structures with PBEsol, and then, with r²SCAN, the best at each charge that the defect held. A relaxation stops, often at its first step in the second functional, once it is predicted to gain under 4 meV more in the first or 8 meV in the second, and that gain is counted. One that runs out of steps may have up to 50 meV left. The size correction (after Kumagai and Oba) uses a static permittivity of 8.8 to 9.1 by axis.", "The remaining notes are on the crystal's structure and ground state.", "The gap in r²SCAN is typically 20 to 30% too narrow, by our tests."], "caution": "Some of these results are doubtful; see the notes after them.", "values": {"host_band_gap_eV": 3.15, "stable_charges": [2, 0], "further_charges_may_be_stable": true, "transition_levels": [{"charges": "+2/0", "above_valence_band_eV": 1.64, "below_conduction_band_eV": 1.51}]}, "structure": {"cell": {"a": 3.953, "c": 5.709}, "sites": [["Cd", "1a", 0, 0, 0], ["Zn", "1c", 0.5, 0.5, 0.5], ["S", "2g", 0, 0.5, 0.276]], "relaxed_in": "r²SCAN", "starting_structure": "a calculated one from the Materials Project"}, "ground_state": {"method": "r²SCAN", "program": "our DFT code", "energy_above_hull_meV_per_atom": 20, "magnetic_order": "none"}, "notes_on_the_results": {"notes": ["VASP then ran DD-RSH-CAM on three of the defect's structures and on the perfect cell, with the atoms held. Those are the states that were stable in r²SCAN or might become so, and the hybrid hasn't tested any other charge. The valence-band top is the perfect cell's highest level, moved by r²SCAN's step from its k-point to the true top, and the gap of 3.2 eV is DD-RSH-CAM's by our DFT code. DD-RSH-CAM's share of exact exchange falls from 100% at short range to 18% at long range, which is the inverse of the crystal's electronic permittivity, and is half way between at 0.4 Å.", "As the Fermi level rises through the gap, the defect's charge goes from +2 to 0. (+2/0) lies 1.64 eV above the valence-band top and 1.51 eV below the conduction-band bottom. It takes more than one electron at once (negative U), and there the charge +1 lies 0.26 eV higher. No negative state was found to be stable in the gap.", "Counting from the valence-band top, the study from r²SCAN's energies, in HSE06's gap of 2.5 eV, has (+2/0) at 1.19 eV. That puts (+2/0) 1.35 eV below HSE06's conduction-band bottom.", "At a charge of +2, its 2 nearest Zn (at first 2.35 Å away) move about 0.65 Å outwards, and its 2 nearest Cd (at first 2.53 Å away) move about 0.55 Å outwards. At a charge of 0, its 2 nearest Zn (at first 2.35 Å away) move about 0.45 Å outwards, and its 2 nearest Cd (at first 2.53 Å away) move about 0.65 Å inwards.", "No run was made at a negative charge, since the search stops where PBEsol shows no level of the defect's own for more electrons, so such a state isn't ruled out.", "The remaining notes are on the crystal's structure and ground state.", "Another structure of this formula, one built by analogy in space group I-42d, lies 12 meV per atom below the crystal."]}, "run_times": {"this_property": ["Our DFT code, r²SCAN DFPT permittivity and Born charges with their ground state (4 atoms, 150 k-points, 600-point k-mesh for the field's response in a reduced basis): 75 s on 4 vCPUs (Intel Xeon).", "Our DFT code, RPA@r²SCAN dielectric matrix at one q-point with its ground state (4 atoms, 4 k-points, 801 empty bands, 150 eV screening cutoff): 10 s on 4 vCPUs (Intel Xeon).", "Our DFT code, DD-RSH-CAM single point (4 atoms, 108 k-points): 38 s on 16 vCPUs (Intel Xeon).", "Our DFT code, r²SCAN single point (4 atoms, 96 k-points): 2 s on 4 vCPUs (Intel Xeon).", "Our DFT code, HSE06 single point (4 atoms, 108 k-points): 6 s on 16 vCPUs (Intel Xeon).", "Our DFT code, r²SCAN single point with band energies (4 atoms, 216 k-points, bands at 4 k-points): 4 s on 4 vCPUs (Intel Xeon).", "Our DFT code, r²SCAN DFPT Γ-point phonons, permittivity and Born charges with their ground state (4 atoms, 150 k-points, 600-point k-mesh for the field's response in a reduced basis): 1.7 min on 4 vCPUs (Intel Xeon).", "pydefect, finite-size charge corrections, 8 runs: 2 to 3 s each on 4 vCPUs (AMD EPYC), summing to 19 s.", "Its runs, timed or not, include those on the perfect crystal, and the semilocal search for the defect's structures."]}}